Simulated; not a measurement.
{"material": "amorphous Hf₀.₉B₀.₁O₁.₉₅ on monolayer MoS₂", "family": "amorphous insulators on monolayer channels", "design": {"channel": "MoS2", "host": "Hf", "guest": "B", "share": 0.1, "nitrogen": 0}, "what": "one periodic stack of amorphous Hf₀.₉B₀.₁O₁.₉₅ and monolayer MoS₂, with two interfaces", "formula": "Hf34Mo12B4H8O78S24", "method": "A stack is periodic, with one perfect trigonal prismatic sheet of 12 formula units between the two faces of a film of the insulator. The film was melted and quenched alone by the learned potential PET-MAD, with every mass set to 25 u, and four hydrogens on each face, which extra anions balance (two H₂O in an oxide). Restraints kept it within 21 Å, the anions apart, and each hydrogen on an anion near its face. That potential, with D3's dispersion, laid the sheet on the film and set the stack's height. Then r²SCAN+rVV10 relaxed its atoms for up to about eight steps at Γ, and r²SCAN at one other k-point lined up the sheet and the film's middle by the potentials at their atoms. The insulator's edges are medians over 6 cells of the glass alone, which PET-MAD quenched and r²SCAN relaxed. They are from PBE0 with 1/ε∞ of exact exchange, in one snapshot of PET-MAD's zero-point and 300 K vibrations. The sheet is cut from the 2H crystal, as r²SCAN+rVV10 relaxes that. Its edges are the free sheet's in HSE06, each moved as spin–orbit coupling moves r²SCAN's. The code is our DFT code, but for the crystal, the spin–orbit shifts and the glass's ε∞, which are VASP's.", "check_against_measurements": {"summary": "This method failed its check, against 20 barriers for holes by photoemission on MoS₂ and WS₂ of one or more layers. A change of insulator was 1.31 eV off (root mean square), where 0.5 was allowed and predicting no change gives 1.28. The values were 1.0 eV off, and the worst, one each of TiO₂ and ZnO, 2.5 eV. Three changes of channel on silica were 0.95 eV off, against 0.57. Six conduction edges by internal photoemission were from 0.4 eV too low to 1.4 eV too high. These figures are from before hydrogen was tethered to the anions in the melt. The channel's gap, which the barrier for electrons subtracts, is unchecked, as are the density, the permittivity and the bonds.", "properties": {}}, "caveats": ["The barriers rest on the dipoles of the film's faces, which the potential and the assumed amount of hydrogen set, and the standard errors leave that out. The potential feels no long-range field, and nothing keeps a film unpolarised. So a stack's barriers are for the film's middle, between faces whose own can differ by 2 eV. An insulator that is grown on a sheet may meet it quite differently, and its screening of the sheet's gap isn't included.", "A stack has a gap if r²SCAN gives it over 0.3 eV at its one k-point. The others are averaged in, and the mean is unsound if they are the majority.", "By our own rule, a cell is partly crystallised if its cations' strongest Bragg peak is over half a perfect crystal's. Glassy ones have 0.15 to 0.4 of it, and some lie between.", "The hybrid's gaps of these glasses can miss those of real films by about 2 eV either way. Silica's is 9.9 eV against a measured 8.9 (Afanas'ev and Stesmans, 2000).", "The quick quench leaves defects in some films, such as molecules of water, or silicon with under four anions."], "against_photoemission": "This very pair wasn't compared. In the check's HfO₂ on multilayer MoS₂, the barrier for holes is 0.19 eV above the median of 2 series of measurements (whose values span 0.2 eV). This design may miss by another amount.", "this_stack": {"electron_barrier_ev": 2.475, "hole_barrier_ev": 1.705, "r2scan_gap_at_one_k_point_ev": 2.103}, "mean_of_all_stacks": {"electron_barrier_ev": 2.226, "hole_barrier_ev": 1.955, "percent_with_a_gap": 100.0}, "partly_crystallised": false, "strongest_bragg_peak_of_the_cations": 0.292, "closest_pair_across_without_hydrogen": {"atoms": "S–O", "angstrom": 2.79}, "hydrogens_on_no_anion": 0, "oxygens_with_two_or_more_hydrogens": 0, "quench_ps": 14.4, "structure_from_learned_potential": {"lattice_angstrom": [[11.0, 0.0, 0.0], [-5.5, 9.526, 0.0], [0.0, 0.0, 23.393]], "sites_fractional": [["Mo", 0.1852, 0.6914, 0.0714], ["S", 0.8531, 0.3594, 0.0049], ["S", 0.8545, 0.3606, 0.1377], ["Mo", 0.3536, 0.029, 0.0714], ["S", 0.02, 0.6933, 0.0049], ["S", 0.0192, 0.6916, 0.138], ["Mo", 0.1868, 0.1929, 0.0711], ["S", 0.8572, 0.86, 0.0063], ["S", 0.8538, 0.8599, 0.1385], ["Mo", 0.3527, 0.5255, 0.0707], ["S", 0.0196, 0.1923, 0.0046], ["S", 0.0208, 0.1937, 0.1378], ["Mo", 0.5215, 0.8614, 0.0714], ["S", 0.1863, 0.5257, 0.0044], ["S", 0.1868, 0.525, 0.1373], ["Mo", 0.5197, 0.3598, 0.071], ["S", 0.1861, 0.0259, 0.005], ["S", 0.1876, 0.0279, 0.1383], ["Mo", 0.6877, 0.6933, 0.0714], ["S", 0.3532, 0.3594, 0.0043], ["S", 0.3533, 0.3602, 0.1373], ["Mo", 0.8542, 0.0267, 0.0716], ["S", 0.5207, 0.6944, 0.0051], ["S", 0.5194, 0.693, 0.1374], ["Mo", 0.6868, 0.1941, 0.0718], ["S", 0.3529, 0.8609, 0.0062], ["S", 0.3541, 0.8613, 0.1366], ["Mo", 0.8536, 0.5261, 0.0712], ["S", 0.5207, 0.1938, 0.0049], ["S", 0.52, 0.1949, 0.1379], ["Mo", 0.0217, 0.8598, 0.0723], ["S", 0.6873, 0.5269, 0.0047], ["S", 0.6867, 0.5263, 0.1375], ["Mo", 0.0201, 0.3593, 0.071], ["S", 0.6874, 0.0286, 0.0054], ["S", 0.687, 0.0273, 0.1382], ["O", 0.1627, 0.9515, 0.8021], ["Hf", 0.694, 0.4247, 0.7653], ["O", 0.0686, 0.4226, 0.4168], ["Hf", 0.8498, 0.9959, 0.3834], ["O", 0.9279, 0.5382, 0.3406], ["Hf", 0.9862, 0.3493, 0.7551], ["O", 0.4781, 0.2316, 0.4928], ["O", 0.6937, 0.5432, 0.3822], ["O", 0.458, 0.2316, 0.3576], ["O", 0.1703, 0.0847, 0.6538], ["Hf", 0.438, 0.0454, 0.5274], ["O", 0.4106, 0.5045, 0.7048], ["O", 0.8661, 0.4602, 0.5759], ["O", 0.2425, 0.2559, 0.7426], ["O", 0.7119, 0.2741, 0.4038], ["O", 0.8113, 0.2081, 0.6295], ["Hf", 0.4522, 0.7571, 0.7098], ["Hf", 0.6028, 0.0989, 0.766], ["Hf", 0.5944, 0.5957, 0.6496], ["O", 0.6531, 0.962, 0.804], ["O", 0.2504, 0.3738, 0.4992], ["O", 0.2786, 0.702, 0.6684], ["O", 0.5953, 0.2304, 0.7082], ["Hf", 0.0151, 0.7658, 0.7552], ["O", 0.623, 0.9737, 0.6994], ["O", 0.8357, 0.9769, 0.6504], ["Hf", 0.819, 0.6047, 0.5425], ["Hf", 0.9664, 0.908, 0.632], ["Hf", 0.1944, 0.7736, 0.6113], ["Hf", 0.3562, 0.446, 0.7927], ["Hf", 0.0541, 0.5079, 0.4915], ["Hf", 0.3575, 0.8075, 0.4217], ["O", 0.9317, 0.576, 0.4609], ["O", 0.4099, 0.8311, 0.8801], ["Hf", 0.2362, 0.0858, 0.3721], ["O", 0.0314, 0.3016, 0.3142], ["B", 0.8294, 0.9055, 0.8649], ["O", 0.2076, 0.7198, 0.2414], ["O", 0.429, 0.6711, 0.7877], ["O", 0.7932, 0.7201, 0.6071], ["O", 0.115, 0.3892, 0.6856], ["O", 0.7933, 0.7935, 0.3704], ["O", 0.0426, 0.0938, 0.3404], ["O", 0.4062, 0.9066, 0.7509], ["O", 0.523, 0.4038, 0.7978], ["Hf", 0.9005, 0.3513, 0.355], ["Hf", 0.7821, 0.9338, 0.7412], ["Hf", 0.5844, 0.353, 0.4189], ["Hf", 0.3826, 0.655, 0.5625], ["O", 0.9359, 0.1103, 0.45], ["O", 0.0357, 0.7533, 0.5565], ["O", 0.1815, 0.1034, 0.4612], ["O", 0.2074, 0.7204, 0.3672], ["O", 0.0214, 0.9967, 0.5527], ["O", 0.4637, 0.5635, 0.873], ["Hf", 0.5658, 0.7789, 0.854], ["O", 0.7576, 0.0951, 0.3501], ["O", 0.5178, 0.6332, 0.5124], ["O", 0.8578, 0.756, 0.4754], ["Hf", 0.298, 0.8787, 0.8186], ["O", 0.3415, 0.2391, 0.5924], ["O", 0.3737, 0.9923, 0.3821], ["Hf", 0.079, 0.8982, 0.4877], ["Hf", 0.2818, 0.8589, 0.3019], ["Hf", 0.2855, 0.468, 0.4197], ["O", 0.7633, 0.815, 0.8179], ["O", 0.6493, 0.74, 0.7142], ["O", 0.9768, 0.3203, 0.5255], ["Hf", 0.2485, 0.32, 0.6598], ["Hf", 0.4545, 0.4041, 0.528], ["Hf", 0.0989, 0.1001, 0.794], ["O", 0.4857, 0.8797, 0.3428], ["O", 0.1991, 0.9787, 0.3], ["O", 0.7779, 0.2886, 0.7904], ["O", 0.1546, 0.5763, 0.5754], ["B", 0.2637, 0.1049, 0.6117], ["O", 0.8978, 0.4223, 0.6881], ["O", 0.6544, 0.5069, 0.4879], ["O", 0.9421, 0.1472, 0.7609], ["O", 0.9642, 0.0084, 0.8609], ["O", 0.6862, 0.494, 0.6883], ["O", 0.0717, 0.8759, 0.4005], ["O", 0.5377, 0.7569, 0.624], ["O", 0.5789, 0.1333, 0.5912], ["B", 0.0999, 0.2387, 0.3356], ["O", 0.0609, 0.7887, 0.6702], ["O", 0.5417, 0.9787, 0.4701], ["O", 0.6161, 0.4491, 0.5892], ["O", 0.6761, 0.8778, 0.4408], ["O", 0.1421, 0.7071, 0.7901], ["O", 0.7311, 0.2787, 0.2916], ["Hf", 0.9055, 0.6755, 0.3893], ["O", 0.4492, 0.4357, 0.434], ["O", 0.3915, 0.8466, 0.5702], ["Hf", 0.9983, 0.3767, 0.6149], ["O", 0.2637, 0.8889, 0.4818], ["O", 0.246, 0.2505, 0.8493], ["Hf", 0.63, 0.6637, 0.4331], ["O", 0.7085, 0.9752, 0.5338], ["O", 0.0948, 0.2571, 0.5992], ["Hf", 0.7045, 0.336, 0.6364], ["O", 0.2322, 0.3088, 0.3604], ["O", 0.7328, 0.8791, 0.9073], ["O", 0.1563, 0.425, 0.8002], ["O", 0.4463, 0.6571, 0.398], ["O", 0.3922, 0.4869, 0.6007], ["O", 0.272, 0.6322, 0.4775], ["O", 0.2765, 0.9957, 0.5898], ["O", 0.8504, 0.6082, 0.7872], ["O", 0.4642, 0.1033, 0.8261], ["Hf", 0.5796, 0.1106, 0.3438], ["Hf", 0.0688, 0.188, 0.5138], ["O", 0.4731, 0.0316, 0.2664], ["Hf", 0.6775, 0.0082, 0.6136], ["O", 0.9648, 0.9235, 0.7329], ["B", 0.6474, 0.9469, 0.4824], ["H", 0.717, 0.3542, 0.2793], ["H", 0.5278, 0.8237, 0.3334], ["H", 0.146, 0.6213, 0.2356], ["H", 0.4694, 0.0933, 0.2381], ["H", 0.2202, 0.2531, 0.8884], ["H", 0.4948, 0.5191, 0.9002], ["H", 0.4014, 0.8465, 0.9209], ["H", 0.4491, 0.1833, 0.8278]]}, "structure_after_r2scan": {"lattice_angstrom": [[11.0, 0.0, 0.0], [-5.5, 9.526, 0.0], [0.0, 0.0, 23.393]], "sites_fractional": [["Mo", 0.2078, 0.7183, 0.0726], ["S", 0.8747, 0.3854, 0.0056], ["S", 0.8764, 0.3871, 0.1392], ["Mo", 0.3757, 0.0545, 0.0731], ["S", 0.0424, 0.7203, 0.0056], ["S", 0.0412, 0.7182, 0.1392], ["Mo", 0.2087, 0.2195, 0.0726], ["S", 0.8784, 0.8868, 0.0067], ["S", 0.8756, 0.8863, 0.1398], ["Mo", 0.375, 0.5528, 0.0724], ["S", 0.042, 0.2188, 0.0054], ["S", 0.0422, 0.2199, 0.1393], ["Mo", 0.5432, 0.8872, 0.0729], ["S", 0.2088, 0.5527, 0.0052], ["S", 0.2082, 0.5516, 0.1388], ["Mo", 0.5424, 0.3869, 0.0726], ["S", 0.2089, 0.0529, 0.006], ["S", 0.2091, 0.0538, 0.1401], ["Mo", 0.7095, 0.7204, 0.0724], ["S", 0.3753, 0.386, 0.0058], ["S", 0.3753, 0.3865, 0.1393], ["Mo", 0.8757, 0.0528, 0.0726], ["S", 0.5414, 0.7198, 0.0061], ["S", 0.5423, 0.7197, 0.1394], ["Mo", 0.709, 0.2195, 0.073], ["S", 0.3754, 0.8877, 0.0073], ["S", 0.3746, 0.8855, 0.139], ["Mo", 0.8753, 0.553, 0.072], ["S", 0.5425, 0.22, 0.0061], ["S", 0.5428, 0.2209, 0.1398], ["Mo", 0.0429, 0.8864, 0.0733], ["S", 0.7085, 0.5535, 0.0054], ["S", 0.7095, 0.5536, 0.1391], ["Mo", 0.0422, 0.3859, 0.072], ["S", 0.7094, 0.0537, 0.006], ["S", 0.7094, 0.0531, 0.1399], ["O", 0.155, 0.9429, 0.8005], ["Hf", 0.6896, 0.4157, 0.7643], ["O", 0.0609, 0.4151, 0.4174], ["Hf", 0.8433, 0.988, 0.3834], ["O", 0.921, 0.5295, 0.3397], ["Hf", 0.9802, 0.3407, 0.7554], ["O", 0.471, 0.2248, 0.4922], ["O", 0.6877, 0.5362, 0.3821], ["O", 0.4513, 0.2239, 0.3579], ["O", 0.164, 0.0769, 0.6529], ["Hf", 0.4316, 0.0374, 0.5256], ["O", 0.4033, 0.4992, 0.7047], ["O", 0.859, 0.4514, 0.5752], ["O", 0.2388, 0.2485, 0.7416], ["O", 0.7051, 0.2667, 0.4043], ["O", 0.8014, 0.1982, 0.6279], ["Hf", 0.4438, 0.7458, 0.7098], ["Hf", 0.5941, 0.0894, 0.7661], ["Hf", 0.589, 0.5882, 0.6493], ["O", 0.6481, 0.9547, 0.8038], ["O", 0.2438, 0.3659, 0.4989], ["O", 0.2728, 0.6978, 0.6678], ["O", 0.5898, 0.2204, 0.7076], ["Hf", 0.01, 0.759, 0.7532], ["O", 0.6134, 0.9637, 0.6995], ["O", 0.8263, 0.9694, 0.6497], ["Hf", 0.8118, 0.5957, 0.5419], ["Hf", 0.9582, 0.9022, 0.6319], ["Hf", 0.1885, 0.7671, 0.6097], ["Hf", 0.3528, 0.4388, 0.7926], ["Hf", 0.0459, 0.5005, 0.4921], ["Hf", 0.3509, 0.7982, 0.4207], ["O", 0.9224, 0.5657, 0.4598], ["O", 0.4052, 0.8245, 0.8803], ["Hf", 0.2287, 0.0784, 0.372], ["O", 0.0254, 0.2951, 0.3143], ["B", 0.8261, 0.8998, 0.8646], ["O", 0.198, 0.7096, 0.242], ["O", 0.4247, 0.663, 0.7885], ["O", 0.7884, 0.712, 0.6071], ["O", 0.1075, 0.3806, 0.6856], ["O", 0.7874, 0.7859, 0.3701], ["O", 0.0352, 0.0862, 0.3406], ["O", 0.3996, 0.895, 0.7529], ["O", 0.5191, 0.3951, 0.7972], ["Hf", 0.8941, 0.3435, 0.3561], ["Hf", 0.7749, 0.9263, 0.7405], ["Hf", 0.5779, 0.3461, 0.4187], ["Hf", 0.3758, 0.6467, 0.5622], ["O", 0.9295, 0.1024, 0.4499], ["O", 0.0301, 0.7404, 0.5541], ["O", 0.1746, 0.0958, 0.461], ["O", 0.2026, 0.7132, 0.3658], ["O", 0.0134, 0.9876, 0.5524], ["O", 0.4636, 0.5562, 0.8732], ["Hf", 0.5619, 0.7723, 0.8541], ["O", 0.7528, 0.0898, 0.351], ["O", 0.5112, 0.6255, 0.512], ["O", 0.8516, 0.748, 0.4753], ["Hf", 0.2885, 0.8695, 0.8192], ["O", 0.3342, 0.2319, 0.5915], ["O", 0.3663, 0.9841, 0.3813], ["Hf", 0.0721, 0.89, 0.4873], ["Hf", 0.2772, 0.8549, 0.3012], ["Hf", 0.279, 0.4613, 0.4196], ["O", 0.7593, 0.8098, 0.8174], ["O", 0.6439, 0.732, 0.7136], ["O", 0.9708, 0.3128, 0.5253], ["Hf", 0.2418, 0.3128, 0.6592], ["Hf", 0.4477, 0.396, 0.5272], ["Hf", 0.094, 0.0933, 0.7928], ["O", 0.4803, 0.8736, 0.3415], ["O", 0.1931, 0.9733, 0.2995], ["O", 0.7704, 0.2783, 0.7904], ["O", 0.1488, 0.5675, 0.5756], ["B", 0.2564, 0.0971, 0.6103], ["O", 0.8883, 0.4114, 0.6878], ["O", 0.6477, 0.4993, 0.4869], ["O", 0.9368, 0.1393, 0.7597], ["O", 0.9608, 0.0039, 0.8604], ["O", 0.6748, 0.4814, 0.6875], ["O", 0.0657, 0.8679, 0.4005], ["O", 0.5304, 0.7489, 0.6239], ["O", 0.5683, 0.1249, 0.5908], ["B", 0.0927, 0.2313, 0.336], ["O", 0.0549, 0.782, 0.6683], ["O", 0.5353, 0.9718, 0.468], ["O", 0.6096, 0.442, 0.5879], ["O", 0.6707, 0.8704, 0.4407], ["O", 0.1355, 0.6992, 0.7888], ["O", 0.7246, 0.2709, 0.2919], ["Hf", 0.8986, 0.6668, 0.3883], ["O", 0.443, 0.4299, 0.4331], ["O", 0.3877, 0.8405, 0.5693], ["Hf", 0.9894, 0.3667, 0.6149], ["O", 0.2578, 0.8812, 0.4809], ["O", 0.2439, 0.2426, 0.8486], ["Hf", 0.6242, 0.6569, 0.4326], ["O", 0.699, 0.9684, 0.5335], ["O", 0.0865, 0.2477, 0.5993], ["Hf", 0.6946, 0.3254, 0.635], ["O", 0.2252, 0.3007, 0.3607], ["O", 0.7297, 0.8709, 0.9077], ["O", 0.1507, 0.4135, 0.8002], ["O", 0.439, 0.6514, 0.3978], ["O", 0.3854, 0.4792, 0.6004], ["O", 0.2637, 0.6231, 0.4771], ["O", 0.2676, 0.9879, 0.5872], ["O", 0.8451, 0.6011, 0.7847], ["O", 0.4548, 0.0938, 0.8257], ["Hf", 0.574, 0.1038, 0.3443], ["Hf", 0.0622, 0.1803, 0.5139], ["O", 0.4662, 0.0291, 0.2664], ["Hf", 0.6652, 0.9975, 0.6135], ["O", 0.9583, 0.9163, 0.7313], ["B", 0.6408, 0.9403, 0.4815], ["H", 0.7109, 0.3455, 0.2778], ["H", 0.5216, 0.817, 0.3317], ["H", 0.137, 0.6109, 0.2485], ["H", 0.4608, 0.0941, 0.2403], ["H", 0.216, 0.2464, 0.8872], ["H", 0.5017, 0.511, 0.8963], ["H", 0.4082, 0.8559, 0.9196], ["H", 0.4422, 0.1753, 0.8281]]}, "definitions": "The barrier for holes is the channel's valence edge less the insulator's, and that for electrons is the insulator's conduction edge less the channel's. By our own rule, the glass's valence edge passes over one filled level for every 20 anions, which in oxides usually puts it 0.2 to 0.7 eV under the highest, and with nitrogen can put it further. Its conduction edge passes over up to as many empty levels that are spread over fewer than ten atoms.", "run_times": ["r²SCAN and HSE06 on the channel in our DFT code, 2 runs (3 to 12 atoms): 8 to 30 s each on 16 vCPUs (AMD EPYC, Intel Xeon).", "melt, quench and vibrations of the glass with PET-MAD, 6 runs (103 atoms): 1,745 to 2,161 s each on 4 vCPUs (AMD EPYC).", "r²SCAN relaxation of the glass in our DFT code, 6 runs (103 atoms): 133 to 695 s each on 16 vCPUs (AMD EPYC, Intel Xeon).", "levels of the glass in our DFT code, once with HSE06 and twice with dielectric-dependent PBE0, 6 runs (103 atoms): 471 to 980 s each on 16 vCPUs (AMD EPYC).", "melt and quench of the film with PET-MAD, 16 runs (124 atoms): 748 to 2,413 s each on 4 vCPUs (AMD EPYC, Intel Xeon).", "relaxation of the sheet on the film with PET-MAD and D3, 16 runs (160 atoms): 231 to 644 s each on 4 vCPUs (AMD EPYC, Intel Xeon).", "r²SCAN+rVV10 relaxation of the stack in our DFT code, 15 runs (160 atoms): 90 to 228 s each on 16 vCPUs (AMD EPYC, Intel Xeon).", "r²SCAN+rVV10 relaxation of the stack in our DFT code, with no result as it stopped with an error, 2 runs: 203 s each on 16 vCPUs (Intel Xeon)."]}